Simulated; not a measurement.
{"property": "capture of carriers at a defect's level", "host": "α-quartz SiO₂", "formula": "SiO2", "space_group": "P3_221", "defect": "Al on a site of Si next to a vacancy of O", "symbol": "Al_Si–v_O", "level": "(+1/0)", "method": "Every value is calculated by DFT, and not measured, in our plane-wave PAW DFT code. Each is under its method's name: the screened hybrid HSE06; DD-r²SCAN, which is r²SCAN with a share of 1/ε∞ = 0.417 of unscreened exact exchange; the middle-range hybrid HISS; or plain r²SCAN, whose gap is too narrow. The cell has 144 sites, on r²SCAN's lattice, with one mean-value k-point and smooth cutoffs centred on 510 eV (HSE06 and HISS) and 540 eV (DD-r²SCAN and r²SCAN). Each charge's start came from a search of many sites, shapes and spins in r²SCAN and HSE06, on an earlier build. HSE06 relaxed those starts. To find two states that a downhill path joins, one charge's structure is then given the other charge and relaxed. Each method relaxed both states at those spins, and followed each along the line through the minima, with closed shells kept unpolarised. Lower electronic states were searched for at both minima's structures, and not at the other points. The points take a looser SCF tolerance than the default, which moved a test's energy by under 0.2 meV. Where the carrier leaves its orbital on the defect, the difference of the two curves is extended as a straight line. Levels have Kumagai and Oba's correction (Phys. Rev. B 89, 195205), and count from that method's own band edges. The ions beyond the cell are added, as a second vibration that a point charge displaces, to the relaxation energies, Huang–Rhys factors, light, barriers and cross-sections. Cross-sections follow Alkauskas, Yan and Van de Walle (Phys. Rev. B 90, 075202), on each method's anharmonic curves. All take HSE06's electron–phonon coupling with the bands within 26 meV of the edge, uncorrected for the cell's charge, and a point charge's Sommerfeld factor at HSE06's harmonic mean mass. That analysis is by our own code. There is no spin–orbit coupling, dispersion term, vibrational entropy or narrowing of the gap by vibrations.", "lab_check": {"result": "This kind missed most of the marks that were set before it was compared with measurements. Only its levels passed. The figures are HSE06's, mostly for Si, Ge and GaN, and no gate oxide or silicon nitride was checked.", "levels": "Passed in HSE06 and DD-r²SCAN, and missed in the other two. 55 of 57 were found, and missed by 0.13 eV on average (10% of the gap), and by up to 0.67. DD-r²SCAN's missed by 0.13, HISS's by 0.18 and r²SCAN's by 0.28. Differences within a host missed by 0.14 eV, which is 90% of their mean size, though those over 0.2 eV had the right sign in 93% of pairs. The only three in oxides (Ga₂O₃ and ZnO) were all about 0.4 eV too shallow (34 to 71% of their depth). HSE06's gaps of GaN and AlN are 8% too narrow, and the other hybrids' 5 to 16% too wide. Oxides' gaps may be further off.", "relaxation_energies": "Missed. 20 were too large by 0.17 eV on average (53% of the measured mean), as an offset and not a factor, and the other hybrids' were larger still. In GaN about 0.07 eV of that comes from how the measured ones are defined. Changes within a host were good to 28%, and those over 0.1 eV had the right sign in 96% of pairs. Ten phonon energies were 37% too low, largely as they leave out the ions beyond the cell.", "light": "Missed. All 16 energies were too low, by 0.45 eV on average (17%; DD-r²SCAN's missed by 12% and HISS's by 11%) and by up to 1.3 in ZnO, though changes over 0.2 eV within a host all had the right sign. Ten widths in GaN were within 11% on average, but their order was unreliable.", "cross_sections": "Missed badly. 30 of 44 got a value. The 16 that release under three times their relaxation energy were off by a median factor of 10, and by up to 10⁵. The other 14 were off by a median factor of about 6,000, and by up to 10¹⁰ or more, nearly all too low, as were all 7 at attractive centres.", "barriers": "Missed. The cross-sections' own had a value for only 11, which missed by 0.02 eV on average, or as much as their size. Of the 16 classical barriers on the curves, 8 were under 0.1 eV, and the rest were 0.12 to 2.3 eV. So a high barrier or a small cross-section here doesn't show that the real capture is slow."}, "known_error": "A random sample, of 69 levels of 25 defects, was repeated in HSE06 in a cell about twice as large, at one k-point. In gaps over 2 eV the levels moved by 0.3% of the gap on average, the relaxation energies by 1.5% of their mean and the barriers by 5% of theirs. In narrower gaps those were 1.3%, 7% and 27%, the last mostly in a few cases. Cross-sections typically moved under twofold, but at worst by over 10⁵ (in Ge). By the later, fuller set of those repeats, about one in nine distances between the minima, and one in seven Huang–Rhys factors, moved by 10% or more. Searching 26 crossings in all coordinates changed their barriers by about 20% of their mean, and lowered 5 by over 0.1 eV. In a small cell, VASP's HSE06 repeated 172 sums of the two relaxation energies to 0.3% of their mean in the wider gaps, and to 0.5% in the narrower. In one more it ended in another electronic state, and was 55% higher. A barrier that rests on an extended curve is rough. Searching 61 defects again, with three times the random moves, found a lower state at 7 of their 183 stable charges (4%).", "definitions": "Q is the mass-weighted distance along the straight line from the higher charge's minimum (x = 0) to the lower's (x = 1). A charge's relaxation energy is its energy at the other's structure above its own minimum. Its phonon energy is from the cell's curvature along Q about that minimum, and its Huang–Rhys factor counts the phonons in its relaxation. A barrier on the curves is the least classical energy at which the two states meet, with the carrier at its band's edge. Tunnelling or a crossing off the line can make a real activation energy far lower, and a repulsive centre's field adds to it. Marcus's is (released − λ)²/4λ, for the mean relaxation energy λ, where the two are within twofold. A capture is inverted if it releases more than the final charge's relaxation energy. Light's energies are vertical ones, between the level and that band's edge. They're given where they lie in the gap and both charges keep the carrier on the defect, and don't show that it glows. A width is at half height, for a Gaussian. It takes one vibration along the line for all those in the cell, and so is narrower than they would give wherever soft and stiff ones both take part. A cross-section is for direct capture by many phonons alone, into one final structure, and is the coefficient over √(3kT/m), with the density-of-states mass. It leaves out capture through excited or hydrogen-like states, other vibrations, Auger capture and light, so a real one can be far larger. The carrier is taken to be in its band, though many oxides trap holes by themselves. A host's atom between the sites, with an empty site beside it, has sometimes just swung aside by about 1 Å, with its bonds whole. A small v is a vacancy.", "notes_with_values_in_HSE06_unless_they_name_another_method": ["Some of these results are doubtful; see the notes after them."], "band_gap_eV": {"HSE06": 7.82, "DD-r²SCAN": 10.58, "HISS": 8.97, "r²SCAN": 6.61}, "level_above_valence_band_eV": {"HSE06": 3.76, "DD-r²SCAN": 5.42, "HISS": 4.49, "r²SCAN": 2.85}, "distance_between_the_minima_u½Å": {"HSE06": 9.3, "DD-r²SCAN": 9.72, "HISS": 9.67, "r²SCAN": 9.07}, "longest_move_of_an_atom_Å": {"HSE06": 1.18, "DD-r²SCAN": 1.18, "HISS": 1.19, "r²SCAN": 1.16}, "part_of_each_relaxation_energy_from_ions_beyond_the_cell_eV": 0.33, "states": [{"charge": 1, "net_spin_μB": 0, "structure_in_HSE06": "One Al lies between the sites, with 4 O at 1.68 to 2.04 Å. A 2-fold site of O is empty, 2.88 Å from the Al. A 4-fold site of Si is empty, 1.27 Å from the Al. The two empty sites are 1.62 Å apart.", "relaxation_energy_eV": {"HSE06": 3.02, "DD-r²SCAN": 3.26, "HISS": 3.25, "r²SCAN": 2.79}, "phonon_energy_meV": {"HSE06": 30, "DD-r²SCAN": 30, "HISS": 30, "r²SCAN": 30}, "Huang_Rhys_factor": {"HSE06": 93.0, "DD-r²SCAN": 100.0, "HISS": 100.0, "r²SCAN": 85.0}}, {"charge": 0, "net_spin_μB": 1, "structure_in_HSE06": "One Al lies on a 4-fold site of Si, with 3 O at 1.67 to 1.69 Å. A 2-fold site of O is empty, 1.70 Å from the Al.", "relaxation_energy_eV": {"HSE06": 2.84, "DD-r²SCAN": 3.05, "HISS": 3.08, "r²SCAN": 2.74}, "phonon_energy_meV": {"HSE06": 26, "DD-r²SCAN": 25, "HISS": 25, "r²SCAN": 26}, "Huang_Rhys_factor": {"HSE06": 100.0, "DD-r²SCAN": 110.0, "HISS": 110.0, "r²SCAN": 97.0}}], "electron_capture": {"reaction": "Al_Si–v_O(+1) + e⁻ → Al_Si–v_O(0)", "centre": "attractive", "energy_released_eV": {"HSE06": 4.06, "DD-r²SCAN": 5.16, "HISS": 4.48, "r²SCAN": 3.76}, "barrier_rests_on_an_extended_curve_in": "HISS", "barrier_on_the_curves_eV": {"HSE06": "not found, as the level stops moving", "DD-r²SCAN": "not found, as the level stops moving", "HISS": "0.5 to 1.0, by where the extension begins", "r²SCAN": "not found, as the level stops moving"}, "Marcus's_barrier_eV": {"HSE06": 0.11, "DD-r²SCAN": 0.32, "HISS": 0.14, "r²SCAN": 0.09}, "emitted_light_eV": {"HSE06": 1.22, "DD-r²SCAN": 2.1, "HISS": 1.4, "r²SCAN": 1.02}, "absorbed_light_that_frees_the_carrier_eV": {"HSE06": 7.07, "DD-r²SCAN": 8.42, "HISS": 7.73, "r²SCAN": 6.56}, "no_cross_section": "The curves give none."}, "hole_capture": {"reaction": "Al_Si–v_O(0) + h⁺ → Al_Si–v_O(+1)", "centre": "neutral", "energy_released_eV": {"HSE06": 3.76, "DD-r²SCAN": 5.42, "HISS": 4.49, "r²SCAN": 2.85}, "barrier_on_the_curves_eV": {"r²SCAN": 0.0}, "Marcus's_barrier_eV": {"HSE06": 0.06, "DD-r²SCAN": 0.41, "HISS": 0.14, "r²SCAN": 0.0}, "emitted_light_eV": {"HSE06": 0.75, "DD-r²SCAN": 2.16, "HISS": 1.25, "r²SCAN": 0.05}, "its_width_at_0_K_eV": {"DD-r²SCAN": 0.67, "HISS": 0.66}, "absorbed_light_that_frees_the_carrier_eV": {"HSE06": 6.61, "DD-r²SCAN": 8.48, "HISS": 7.58, "r²SCAN": 5.59}, "doubts_on_the_cross_section": "In HSE06 and HISS the curves cross close to the minimum at which the coupling was taken, where a coupling that is linear in the move vanishes, so the cross-section may be off tenfold or more, mostly by being too small. With the coupling at Al_Si–v_O(+1) instead, HSE06 gives 7.9e-16 cm², though that coupling may be another orbital's.", "direct_multiphonon_cross_section_at_300_K_cm²": {"HSE06": 2.9e-17, "DD-r²SCAN": 2.9e-22, "HISS": 2.2e-18}, "its_range_among_the_hybrids_in_decades": 5.0, "in_HSE06": {"coupling_eV_per_u½Å": 0.016, "coupling_taken_at": "Al_Si–v_O(0)", "Sommerfeld_factor_at_300_K": 1.0, "coefficient_at_300_K_cm³_per_s": 1.7e-10, "cross_section_cm²": {"150 K": 1.6e-17, "450 K": 4.6e-17}, "its_activation_energy_near_300_K_eV": 0.03}}, "agreement_between_methods": {"the_level_lies": {"in the gap's lower half": "HSE06 and r²SCAN", "in the gap's upper half": "DD-r²SCAN and HISS"}, "the_electron's_capture_is": {"inverted": "HSE06, DD-r²SCAN, HISS and r²SCAN"}, "the_hole's_capture_is": {"inverted": "HSE06, DD-r²SCAN, HISS and r²SCAN"}, "range_of_λ_among_the_hybrids_as_percent_of_its_mean": 8}, "atoms_in_HSE06": {"orbital_that_takes_the_carrier": "By Löwdin's projections at x = 0.5 and one k-point, which can make like atoms differ, it has 60% on Si1 (mostly p), 8% on O5 (mostly p), 8% on Al1 (mostly p), 6% on O6 (mostly p) and 5% on O7 (mostly p), and 1% on the half of the atoms that is furthest from the defect.", "bonds_and_near_distances_that_change_most_Å_from_+1_to_0": ["Si1–Al1 4.800 → 3.103", "O4–Al1 2.035 → 3.537", "O4–Si2 1.698 → 1.612", "Si3–O4 1.704 → 1.618", "Si1–O5 1.534 → 1.601", "O7–Si1 1.551 → 1.606", "Si4–O6 1.668 → 1.621"], "shortest_distances_between_a_vacancy's_neighbours_Å": ["Si–Al 4.80 → 3.10 (3.06 in the perfect crystal)"], "columns": "atom | place at x = 0, in Å from the defect's middle | move to x = 1, in Å | moments at x = 0 and 1, in μB | Bader charges likewise", "nearest_atoms": ["Al1 | -0.04 1.03 0.92 | 0.10 -0.93 -0.72 | 0.00 0.17 | 2.58 2.53", "O1 | -0.51 1.75 -0.53 | 0.00 -0.44 -0.28 | 0.00 0.02 | -1.68 -1.69", "O2 | 1.58 0.56 0.95 | 0.09 -0.39 -0.29 | 0.00 0.03 | -1.68 -1.68", "O3 | -1.03 -0.26 1.45 | 0.00 -0.31 -0.14 | 0.00 0.02 | -1.67 -1.68", "O4 | -0.52 2.45 2.30 | -0.04 0.22 0.25 | 0.00 0.00 | -1.70 -1.68", "Si1 | 1.40 -2.60 -1.87 | -0.38 0.39 0.24 | 0.00 0.52 | 3.28 2.55", "O5 | 1.93 -1.45 -2.74 | -0.03 -0.06 -0.03 | 0.00 0.07 | -1.66 -1.67", "O6 | 1.95 -2.84 -0.44 | -0.01 0.00 -0.04 | 0.00 0.06 | -1.64 -1.67", "O7 | 0.28 -3.51 -2.43 | -0.23 0.21 0.14 | 0.00 0.05 | -1.65 -1.68", "Si2 | -0.04 4.01 1.84 | 0.03 0.04 0.08 | 0.00 0.00 | 3.34 3.35", "Si3 | -1.46 2.00 3.65 | -0.01 0.04 0.08 | 0.00 0.00 | 3.34 3.35", "Si4 | 2.45 -4.29 0.22 | 0.00 0.06 -0.06 | 0.00 0.01 | 3.35 3.35"]}, "curves_in_HSE06": {"columns": "x | Q in u½Å | the cell's energy in eV above its own minimum, of Al_Si–v_O(+1) | of Al_Si–v_O(0). Brackets mark a point that the curve leaves out, as one charge's electrons are changing their state there or before it, and a dash one that wasn't obtained.", "points": ["-0.37 | -3.40 | 2.692 | –", "-0.30 | -2.80 | 1.475 | –", "-0.22 | -2.07 | 0.641 | –", "-0.17 | -1.54 | 0.299 | (2.744)", "0.00 | 0.00 | 0.000 | (2.508)", "0.10 | 0.93 | 0.057 | 2.296", "0.20 | 1.86 | 0.188 | 2.017", "0.30 | 2.79 | 0.357 | 1.712", "0.40 | 3.72 | 0.551 | 1.393", "0.50 | 4.65 | 0.773 | 1.070", "0.60 | 5.58 | 1.031 | 0.754", "0.70 | 6.51 | 1.338 | 0.466", "0.80 | 7.44 | 1.710 | 0.226", "0.90 | 8.37 | 2.157 | 0.061", "1.00 | 9.30 | 2.683 | 0.000", "1.15 | 10.72 | 3.632 | 0.180", "1.27 | 11.84 | 4.499 | 0.633", "1.39 | 12.96 | (5.499) | 1.434", "1.51 | 14.05 | (6.752) | 2.652"]}, "host_crystal": {"primitive_cell_Å": ["4.9192 0.0000 0.0000", "-2.4596 4.2602 0.0000", "0.0000 0.0000 5.4160"], "supercell_matrix": [[-2, 1, 0], [-2, -3, 0], [2, 1, 2]], "nearest_image_Å": 13, "means_over_directions_in_r²SCAN": {"optical_permittivity": 2.4, "static_permittivity": 4.5, "mean_longitudinal_optical_phonon_meV": 124}, "masses_of_one_band_and_valley_in_HSE06": {"electron": {"density_of_states": 0.49, "harmonic_mean": 0.49}, "hole": {"density_of_states": 4.2, "harmonic_mean": 3.0}}}, "notes_on_the_results": {"notes_with_values_in_HSE06_unless_they_name_another_method": ["This Al_Si–v_O(+1) lies 0.45 eV above the lowest that was found at that charge, and so is metastable. The level between the two charges' lowest states is at 4.22 eV from the valence band's edge.", "In Al_Si–v_O(+1), Al has left its site.", "Al_Si–v_O(0) is never the lowest charge (a negative U), by at least 0.32 eV: +1 and -1 are equal at 3.89 eV from the valence band's edge.", "In HSE06, DD-r²SCAN and r²SCAN the level stops moving along the line before it reaches the conduction band. An excited state, which an extended curve may follow, or other motions could still take it there, so this doesn't show that electrons are captured slowly.", "In HSE06, DD-r²SCAN, HISS and r²SCAN the carrier changes its orbital on the defect between the minima. The curves keep to one orbital, so barriers beyond that change are less sure.", "In HSE06, DD-r²SCAN, HISS and r²SCAN an atom moves by over 0.6 Å, so one straight vibration describes the change only roughly.", "In HISS the range of the electron's barrier includes an extension from a point at which two orbitals seem to mix, which tends to be too high.", "A level that involves a strongly relaxed state can depend on the cell. "]}, "run_times": ["HSE06 relaxation and search for lower electronic states in our DFT code, 4 runs (143 atoms): 19 to 29 s each on one H100.", "HSE06 in our DFT code: both charges' relaxations, the points of both curves, and the searches for lower electronic states (143 atoms): 143 s on one H100.", "HSE06 relaxation of the perfect supercell, and band edges in the primitive cell, in our DFT code (144 atoms): 15 s on one H200.", "HSE06 electron–phonon couplings with the band edges in our DFT code (143 atoms): 109 s on one H100.", "DD-r²SCAN in our DFT code: both charges' relaxations, the points of both curves, and the searches for lower electronic states (143 atoms): 201 s on one H100.", "DD-r²SCAN relaxation of the perfect supercell, and band edges in the primitive cell, in our DFT code (144 atoms): 14 s on one H200.", "HISS in our DFT code: both charges' relaxations, the points of both curves, and the searches for lower electronic states (143 atoms): 187 s on one H100.", "HISS relaxation of the perfect supercell, and band edges in the primitive cell, in our DFT code (144 atoms): 24 s on one H200.", "r²SCAN in our DFT code: both charges' relaxations, the points of both curves, and the searches for lower electronic states (143 atoms): 629 s on 32 vCPUs (Intel Xeon 6975P-C).", "r²SCAN relaxation of the perfect supercell, and band edges in the primitive cell, in our DFT code (144 atoms): 10 s on 32 vCPUs (AMD EPYC)."]}